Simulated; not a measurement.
{"formula": "CePO4", "space_group": "P2_1/c", "property": "relaxed structure and ground state", "method": {"name": "r²SCAN+U (U = 1 eV on Ce)", "program": "dft", "in_general": "The crystal is relaxed with density functional theory in a plane-wave PAW code, using r²SCAN+U, with spin. That is r²SCAN, a meta-GGA functional, with Dudarev's U of 1.4 eV on Ti, 1 eV on V, 1 eV on Cr, 1.7 eV on Mn, 2.5 eV on Fe, 2.3 eV on Co, 2.4 eV on Ni, 2.7 eV on Mo, 3 eV on W, 1 eV on Ce and 1 eV on uranium. DFT starts from a learned potential's guess (PET-MAD or PET-OMat) where that lies near the starting structure, and from the starting structure too where the guess goes far. A few collinear magnetic orders are tried wherever a moment survives, and the relaxation keeps the starting symmetry unless such an order, or an order of the orbitals, lowers it. All this is at 0 K, for perfectly ordered crystals, without zero-point energy, spin–orbit coupling or long-range dispersion forces. On Ce and uranium the U acts on the f orbitals. We chose 1 eV since it fits the measured enthalpies of 5 compounds of Ce best. Those of 13 of uranium would fit a little better at 0.5 eV, but a smaller U gives smaller gaps. With each compound left out of the fit, they miss by 0.03 and 0.04 eV per atom on average, and trivalent uranium comes out about 0.1 too low. Of six compounds that the fit never saw, the bromides and iodides miss by 0.04, and the other two by more. The gaps of both metals' compounds come out too narrow: UO₂'s is 1.2 eV against a measured 2.0 to 2.5 (Chen and Kaltsoyannis, J. Phys. Chem. C 126, 11426, 2022), and CeO₂'s 2.3 against 3.25 (Lukens et al., Chemical Science, 2023). A U of 3 eV would make the first 2.7, but hardly widens CeO₂'s, whose f shell is empty. An open f shell's orbitals can order and distort a crystal that is really symmetric, as they strain cubic UO₂ by 2.7%. Such a distortion is averaged out of the printed crystal, as a magnetic order's is, unless it reaches 3% or 0.1 Å. On the other metals the U acts on the d orbitals, made orthogonal to their neighbours' orbitals. Shinagawa et al. fitted the values to oxides' enthalpies and cathodes' voltages (2026, arXiv:2611.35542), and we refitted V's and Fe's to measured enthalpies, since theirs act on other orbitals and are too strong on these. With a U the d or f electrons can settle in several states. So where a magnetic ion's electrons have a choice of orbitals, or a magnet has little or no gap, the DFT code searches for the lowest state within the cell. Where its orbitals have less symmetry than the crystal, the atoms are free to follow. Bonding puts some charge into orbitals that are formally empty, most often under 0.4 of an electron for each orbital and spin, but up to about 0.75 in those that point at the anions around trivalent or tetravalent Mn or Ni. So a d shell's printed occupations add up to more than its ion's count, by about 0.3 for a divalent ion in an oxide, 1 for a trivalent one, 2 for a tetravalent one, and 2 to 4.5 where it is formally empty. In an oxide, an f shell's excess is about 0.2 for Ce³⁺ or U³⁺, 0.9 for Ce⁴⁺, 0.8 for U⁴⁺, 1.7 for U⁵⁺ and 2.6 for U⁶⁺, so from U⁴⁺ up the valence shows in how many orbitals are nearly full, and not in their sum.", "caveats": ["The reference energies of O₂, F₂, Cl₂ and each metal with a U, and most values of U, were fitted to measured formation enthalpies, which may have included this crystal's."]}, "caution": "Some of these results are doubtful; see the notes after them.", "values": {"volume_Å3_per_atom": 12.62, "density_g_per_cm3": 5.16, "formation_energy_eV_per_atom": -3.373, "band_gap_eV": 1.93, "least_direct_gap_eV": 1.93, "magnetic_order": "ferromagnetic", "net_spin_moment_μB_per_formula_unit": 1.0, "largest_atomic_spin_moment_μB": 0.95}, "structure": {"cell": {"a": 6.478, "b": 7.049, "c": 8.223, "beta": 126.26}, "sites": [["Ce", "4e", 0.1841, 0.1594, 0.2846], ["P", "4e", 0.3069, 0.6632, 0.1946], ["O", "4e", 0.1158, 0.6691, 0.6174], ["O", "4e", 0.1926, 0.5065, 0.2495], ["O", "4e", 0.3318, 0.6058, 0.0261], ["O", "4e", 0.4186, 0.2141, 0.1284]], "relaxed_in": "r²SCAN+U (U = 1 eV on Ce)", "starting_structure": "a measured one from the Crystallography Open Database", "before_relaxation": {"space_group": "P2_1/c", "cell": {"a": 6.465, "b": 7.016, "c": 8.215, "beta": 126.52}, "sites": [["Ce", "4e", 0.1817, 0.1591, 0.2818], ["P", "4e", 0.3077, 0.6635, 0.1953], ["O", "4e", 0.1171, 0.668, 0.6189], ["O", "4e", 0.195, 0.5055, 0.2492], ["O", "4e", 0.3297, 0.6054, 0.0255], ["O", "4e", 0.416, 0.2164, 0.1268]]}}, "measured": ["Measured at an unlisted temperature: a = 6.465 Å, b = 7.016 Å, c = 8.215 Å and β = 126.52° (Ni et al., American Mineralogist 80, 21, 1995; COD 9001648). The relaxed volume is 1.1% larger. In the measured cell, the relaxed fractional coordinates put every atom within 0.03 Å of its measured place."], "notes_on_the_results": {"notes": ["Relaxed CePO₄: space group P2_1/c, 24 atoms in the primitive cell, 12.62 Å³ per atom, 5.16 g/cm³", "Neighbours: Ce has 9 O at 2.45 to 2.78 Å [1 more O at 3.22 Å]. P has 4 O (1 at 1.53, 2 at 1.54 and 1 at 1.55 Å). O1 has 1 P at 1.55 Å and 3 Ce (1 at 2.59, 1 at 2.67 and 1 at 2.78 Å). O2 has 1 P at 1.54 Å and 2 Ce at 2.47 and 2.53 Å. O3 has 1 P at 1.54 Å and 2 Ce at 2.47 and 2.57 Å. O4 has 1 P at 1.53 Å and 2 Ce at 2.45 and 2.53 Å.", "Formation energy: −3.373 eV per atom, from Ce's fitted energy, black P (space group Cmce; measured enthalpies usually start from red P or else from white P, which lies higher) and O₂'s fitted energy.", "Magnetism: undecided, since the lowest states are too close to rank with confidence. One has opposed spins and no net moment, and the results here are for another, which is ferromagnetic, with a net moment of 1.00 μB per formula unit (μ₀M = 0.154 T). The moments within atomic spheres, whose radii are about 0.4 of each atom's shortest bond and so grow with it, are Ce 0.95 μB.", "This is the lowest state found from 14 collinear starts. On the structure relaxed from parallel spins, rougher runs with fewer k-points give the states these energies in meV per Ce, by the share of Ce–Ce pairs that are opposed: none at 4.10 Å, none at 4.15 Å, all at 4.31 Å, all at 4.41 Å and none at 5.38 Å, −0.1; none at 4.10 Å, all at 4.15 Å, none at 4.31 Å, none at 4.41 Å and all at 5.38 Å, 0.0; parallel, 0; all at 4.10 Å, none at 4.15 Å, none at 4.31 Å, all at 4.41 Å and all at 5.38 Å, 0.0. The differences below zero are too small for those runs to tell, and weren't followed up. The gap depends on the order: in r²SCAN+U and on the same k-points, the other state, with opposed spins and no net moment, has a gap that is 0.07 eV wider. The list leaves out further states, from 0.0 up.", "Occupations of the f shells' natural orbitals, out of 1 for each spin, with U = 1 eV on Ce: Ce, majority 1.00, 0.02 × 3, 0.01 × 3 and minority 0.02 × 2, 0.01 × 4, 0.00.", "These electrons may settle in several states, and this is the lowest that a search found in this cell. The moment on Ce is the spin alone, without the orbital moment, which opposes the spin and is usually larger.", "Band gap (r²SCAN+U): 1.93 eV, direct, at the zone-boundary point k = (0.5, 0, 0). Both edges belong to the majority spin. The valence bands are as high at a point near k = (0.5, 0.33, −0.03), to within 0.01 eV. Here k is in the reciprocal axes of the conventional cell."]}, "run_times": {"this_calculation": ["The learned potential PET-MAD, first guess at the structure, which DFT may not use (24 atoms): 14 s on 4 vCPUs (AMD EPYC).", "r²SCAN+U single point, 15 runs (spin-polarised): from 20 s (48 atoms, 12 k-points, light settings) to 3.3 min (24 atoms, 126 k-points) on 16 vCPUs, summing to 15 min.", "r²SCAN+U single point, 8 runs (24 atoms, light settings): from 36 s (24 k-points, spin-polarised) to 2.0 min (3×3×3 k-mesh, spin-polarised) on 4 vCPUs, summing to 9.2 min.", "r²SCAN+U search for the lowest filling of the orbitals, 2 runs (24 atoms, 8 k-points, spin-polarised, light settings): 37 s to 4.6 min each on 4 vCPUs (AMD EPYC).", "r²SCAN+U relaxation (24 atoms, 36 k-points, spin-polarised, 7 steps): 3.3 min on 16 vCPUs (AMD EPYC).", "r²SCAN+U single point with band energies, 2 runs (24 atoms, 126 k-points, spin-polarised): 63 s (bands at 32 k-points) and 71 s (bands at 100 k-points) on 16 vCPUs (AMD EPYC).", "Together these used 6.4 vCPU-hours."]}}